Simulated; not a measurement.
{"formula": "PuOF", "space_group": "P4/nmm", "property": "surface energy and band edges", "of": {"face": "(0 0 1)", "termination": "F, with Pu at 1.68 Å beneath it as cut"}, "method": {"name": "r²SCAN on a slab", "program": "dft", "known_error": "Magnets with a gap are untested, and on ten faces of other crystals ionisation energies were on average 0.8 eV too low in r²SCAN and 0.4 eV off in HSE06, and up to 1.7 and 1.1 too low."}, "notes": ["The slab was started in the crystal's magnetic order, and no other was tried at the face.", "Its f electrons can settle in other orbitals than the crystal's, which isn't checked directly. In our tests that moved a metal's surface energy by about 0.1 J/m², and made an oxide's far too high.", "The moments are sizes, for each element's outermost atoms, however deep those lie. Each is within a sphere whose radius is about 0.4 of its atom's shortest bond, so a change in that bond at the face changes the value by that alone.", "The cut isn't flat, but goes round some atoms.", "The cut breaks 25.3 Pu–F (2.51 Å) bonds per nm², for the two new faces together.", "The slab's atoms weren't shaken in DFT, so any distortion that orders the orbitals at the face may have been missed. In our tests with a U on six faces whose ions have a choice of orbitals, shaking lowered two surface energies, by 12 and 23%.", "The slab is bare and stoichiometric. A learned potential (PET-OMat) chose its cut and starting positions, from which r²SCAN relaxed it, with its middle held. A reconstruction may have been missed.", "The remaining notes are on the crystal's structure and ground state.", "A partly filled 5f shell has several states in r²SCAN, and a calculation can end in one that is up to 0.1 eV per atom above the lowest, with another gap and another ranking of the magnetic orders.", "r²SCAN puts the filled 5f levels of plutonium too high and the empty ones too low, so the real gap may be much wider than r²SCAN's, as it was by 1.5 to 2 eV in our tests of three dioxides.", "r²SCAN can choose the wrong magnetic order, or give one to a crystal that really has none."], "caution": "The crystal's structure or ground state is in some doubt; see the notes after the results.", "values": {"surface_energy_J_per_m2": 0.89, "ionisation_energy_eV": 4.1, "electron_affinity_eV": 3.55, "gap_at_face_eV": 0.56, "tensile_surface_stress_averaged_over_directions_N_per_m": 1.4, "outer_atoms_move_out_from_slab_middle_A": {"F": -0.36}, "moment_within_spheres_of_topmost_atoms_μB": {"Pu": 4.3}, "their_moment_within_spheres_in_the_crystal_μB": {"Pu": 4.38}}, "structure": {"origin_choice": 2, "cell": {"a": 3.975, "c": 5.724}, "sites": [["Pu", "2c", 0.25, 0.25, 0.2158], ["O", "2a", 0.75, 0.25, 0], ["F", "2b", 0.75, 0.25, 0.5]], "relaxed_in": "r²SCAN", "starting_structure": "a calculated one from the Materials Project", "slab": {"atoms": 36, "thickness_A": 17.2, "surface_cell": {"a": 4.04, "b": 7.81, "gamma": 90.0}}}, "ground_state": {"method": "r²SCAN", "program": "dft", "energy_above_hull_meV_per_atom": 0, "magnetic_order": "antiferromagnetic"}, "notes_on_the_results": {"notes": ["A calculation of the band edges in HSE06 failed.", "The values leave out spin–orbit coupling, which takes the crystal's gap from 0.56 to 0.51 eV, and can move both band edges.", "The remaining notes are on the crystal's structure and ground state.", "The ground state's moments on plutonium are the spins alone, without the orbital moments that spin–orbit coupling brings. The real moments on plutonium, and their order, may be quite different, or they may vanish.", "A distortion to a lower symmetry strains the crystal by up to 1.7% and shifts atoms by up to 0.05 Å, which is averaged out in the structure that is given."]}, "run_times": {"this_property": ["The learned potential PET-OMat, first guess at the structure, which DFT may not use (12 atoms): 8 s on 4 vCPUs (AMD EPYC).", "The learned potential PET-OMat, screening and relaxations of candidate slabs, 3 runs (at most 96 atoms): from 34 s (1 face) to 3.0 min (12 faces) on 16 vCPUs (AMD EPYC), summing to 4.3 min.", "r²SCAN relaxation in a fixed cell, 6 runs (spin-polarised, cell with vacuum): from 3.6 min (24 atoms, 18 k-points, 4 steps) to 68 min (60 atoms, 16 k-points, 9 steps) on 16 vCPUs (AMD EPYC), summing to 1.9 h.", "r²SCAN single point, 11 runs (spin-polarised): from 51 s (12 atoms, 168 k-points) to 22 min (60 atoms, 25 k-points, cell with vacuum) on 16 vCPUs (AMD EPYC), summing to 58 min.", "r²SCAN single point (24 atoms, 12 k-points, spin-polarised, cell with vacuum): 7.3 min on 4 vCPUs (AMD EPYC).", "r²SCAN single point with band energies, 3 runs (spin-polarised, cell with vacuum): from 8.7 min (36 atoms, 28 k-points, bands at 26 k-points) to 30 min (60 atoms, 25 k-points, bands at 20 k-points) on 16 vCPUs (AMD EPYC), summing to 51 min.", "r²SCAN single point with band energies, 2 runs (6 atoms, bands at 1 k-point, spin-polarised): 36 s (72 k-points) and 74 s (216 k-points) on 4 vCPUs (AMD EPYC).", "HSE06 single point with band energies, 2 runs (6 atoms, 72 k-points, bands at 1 k-point, spin-polarised): 93 s to 1.9 min each on 16 vCPUs (AMD EPYC).", "PBEsol+U single point, 3 runs (6 atoms, 36 k-points, spin-polarised): 8 to 25 s each on 4 vCPUs (AMD EPYC), summing to 42 s.", "PBEsol+U search for the lowest filling of the orbitals (6 atoms, 36 k-points, spin-polarised, light settings): 31 s on 4 vCPUs (AMD EPYC).", "HSE06 single point, with its SCF unconverged, 5 runs (spin-polarised, cell with vacuum): from 2.7 min (24 atoms, 12 k-points) to 15 min (36 atoms, 9 k-points) on 16 vCPUs (AMD EPYC), summing to 33 min.", "HSE06 single point (24 atoms, 12 k-points, spin-polarised, cell with vacuum): 44 min on 16 vCPUs (AMD EPYC).", "Together these used 83 vCPU-hours.", "These runs were for 3 cuts of its faces together."]}}